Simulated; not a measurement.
{"step": "SiH2Cl2* → SiHCl2* + H*", "face": "CsCl-type RuSi(110)", "about": "Part of a network of reactions for the thermal atomic layer deposition of RuSi on itself. The slab was cut from the crystal at rev-vdW-DF2's lattice (a = 2.931 Å), and is 6.3 Å thick, with its lowest 50% of atoms held and Ru and Si outermost. In rev-vdW-DF2 it had the lowest surface energy of 8 endings of 5 low-index faces that aren't polar, each in its smallest cell, at chemical potentials midway between those of the film's equilibria with its two neighbouring solids. In rev-vdW-DF2's tests of this slab with Cl, CO and an adatom, a finer k-mesh than the energies' moved an energy of adsorption by up to 0.03 eV (1.5%), a wider cell (where the site was the same) by 0.02 eV (1.1%), and more held layers by 0.04 eV (2.2%), where the percentages are of those energies' mean size. The film is taken to be this form of the crystal, though it may grow in another, or be amorphous.", "method": "Plane-wave PAW DFT in our DFT code. rev-vdW-DF2 made the structures and vibrations, from starts that learned potentials proposed, and r²SCAN+rVV10, optB88-vdW and RPBE are single points on those structures. optB88-vdW is close kin to rev-vdW-DF2, so their agreement shows little, and RPBE has no dispersion, so it binds large fragments too weakly. A star marks what is adsorbed. Each fragment is alone in its cell on a clean face, where a film that grows is crowded and rough. Energies are electronic, with no zero-point energy unless they say so. The slab is Ru32Si32, with its lowest 32 atoms held, in a cell of 0.97 nm² by 22.5 Å, with a dipole correction. Its k-mesh is 2×2 shifted for structures and 3×3 for energies, which are extrapolated from a Gaussian smearing of 0.2 eV. Each energy had a search for lower electronic states. rev-vdW-DF2's also tested for a magnet, and the other methods have spin only where it found one. Wavenumbers are with the slab held still, so by the reduced mass the stretch of a bond to one of its atoms is too low, by up to about half where that atom is much the lighter. Reactants and products are each at their lowest found, and apart, from runs that aren't among those timed here. For a metal complex that any cycle doses, a whole silane, H2, O2, O3 and N2O, that is only among the forms in which it lands from the gas. Free molecules and solids were relaxed in rev-vdW-DF2 too, in cells and meshes of their own, and each method has one cutoff for them and the slab. Atoms count as bonded within 1.22 times the sum of their covalent radii plus 0.1 Å, and hollows of different stacking aren't told apart.", "search": "The learned potential PET-MAD began 18 scans and 40 guesses with the bonds half made, and refined the lowest, which it also tried at 24 other places. DFT tried 1 of the lowest paths, and a lower one may exist. Moves between sites and conformers are taken to be faster than the step. One calculator jumped between all these structures, which is the likely cause of any warning on its trajectory's energy.", "known_errors": ["Against 15 barriers of small molecules on Ru, Rh, Ir and NiAl, derived from measurements (three are those of functionals that match molecular beams, one of them RPBE), the mean absolute error was 0.41 eV (46% of the mean size) in rev-vdW-DF2, 0.50 (55%) in r²SCAN+rVV10, 0.35 (39%) in optB88-vdW and 0.16 (18%) in RPBE. On average rev-vdW-DF2 put the 7 from the gas 0.56 eV (77%) too low, the 5 splittings on the surface 0.29 eV (31%) too low and the 3 recombinations 0.28 eV (22%) too high. In rev-vdW-DF2, 29 differences between them of over 0.2 eV (0.87 on average) were 58% off, and 86% had the right sign. So rev-vdW-DF2 missed our pass mark (0.2 eV and 25%, with differences under 50% off and 85% right in sign). RPBE met it. Trends between faces are barely tested. No measured case had a halogen, a precursor or a large ligand, or was on Mo or a silicide.", "A random 162 steps were searched again on PET-MAD alone, about three times as hard and from another seed. In rev-vdW-DF2 its top was over 0.1 eV lower (about 14% of a typical barrier) in 24, and that much higher in 11. Only 10 of the lower ones were converged saddles that lead to the products, and those were at most 0.5 eV lower.", "As a test of the program alone, VASP made r²SCAN+rVV10 single points on the same structures for 1099 steps of smaller fragments without spin. Its barriers differed from our DFT code's by a mean 0.004 eV (0.6% of their mean size), and by at most 0.03."], "outcome": "The top is a saddle that was converged on DFT's forces, with a negative curvature along its mode. DFT relaxations from its two sides gave the structures before and after it. Those could stop at 0.05 eV/Å, so either may be a shelf and no true minimum.", "top_above_the_reactants_eV": {"rev-vdW-DF2": 0.29, "r²SCAN+rVV10": 0.39, "optB88-vdW": 0.28, "RPBE": 0.33, "range": "0.11 eV, 34% of their mean size (0.11 eV without RPBE)"}, "top_above_the_free_molecule_eV": {"rev-vdW-DF2": -1.4, "r²SCAN+rVV10": -1.51, "optB88-vdW": -1.23, "RPBE": -0.46, "range": "1.05 eV, 91% of their mean size (0.28 eV without RPBE)", "signs": "agree"}, "reaction_energy_eV": {"rev-vdW-DF2": -0.05, "r²SCAN+rVV10": 0.0, "optB88-vdW": -0.08, "RPBE": -0.04, "range": "0.08 eV, of values near zero (0.08 eV without RPBE)", "signs": "too near zero to tell"}, "rates": {"about": "By transition-state theory, at kT/h over the highest in free energy of the top and the two sides, with no tunnelling, diffusion or count of equivalent paths. Where two fragments meet, a constant is per site, and is to be multiplied by both coverages. The adsorbate's atoms vibrate harmonically on a rigid slab, with imaginary modes and those under 50 cm⁻¹ raised to that, which understates the entropy of what is loosely bound.", "°C": [200, 300, 400], "forward": {"rev-vdW-DF2_zero_point_change_to_the_top_eV": -0.06, "rev-vdW-DF2_prefactor_over_the_top_at_300_°C_per_s": "1.9e+13", "log10_rate_constant_per_s": {"rev-vdW-DF2": [10.8, 11.3, 11.6], "r²SCAN+rVV10": [9.8, 10.4, 10.9], "optB88-vdW": [10.8, 11.3, 11.7], "RPBE": [10.4, 10.9, 11.3], "range": [1.0, 0.9, 0.8], "range_without_RPBE": [1.0, 0.9, 0.8]}}, "backward": {"rev-vdW-DF2_zero_point_change_to_the_top_eV": -0.04, "rev-vdW-DF2_prefactor_over_the_top_at_300_°C_per_s": "8.4e+12", "log10_rate_constant_per_s": {"rev-vdW-DF2": [9.8, 10.3, 10.8], "r²SCAN+rVV10": [9.2, 9.9, 10.4], "optB88-vdW": [9.4, 10.1, 10.5], "RPBE": [9.4, 10.1, 10.5], "range": [0.6, 0.4, 0.4], "range_without_RPBE": [0.6, 0.4, 0.4]}}, "from_the_gas": {"about": "Of an ideal gas that is trapped at every collision, and then either leaves or takes this step, on 15 sites a nm².", "collisions_per_site_and_s_at_10_Pa": [8000.0, 7300.0, 6700.0], "log10_chance_per_collision": {"rev-vdW-DF2": [0.0, 0.0, 0.0], "r²SCAN+rVV10": [0.0, 0.0, 0.0], "optB88-vdW": [0.0, 0.0, 0.0], "RPBE": [0.0, 0.0, -0.1], "range": [0.0, 0.0, 0.1], "range_without_RPBE": [0.0, 0.0, 0.0]}}}, "in_rev-vdW-DF2": {"apart": {"SiH2Cl2*": "Si to 2 Ru; H to 1 Ru (×2)", "SiHCl2*": "Si to 2 Ru; H to 1 Ru", "H*": "H to 1 Ru"}, "along_the_path": {"before": {"eV_against_the_top_on_the_structures_mesh": -0.29, "parting_Si2–H3_Å": 1.81, "bonded": "Si to 2 Ru; H to 1 Ru (×2)"}, "top": {"eV_against_the_top_on_the_structures_mesh": 0.0, "parting_Si2–H3_Å": 3.25, "bonded": "Si to 2 Ru; H to 1 Ru (×2)"}, "after": {"eV_against_the_top_on_the_structures_mesh": -0.25, "parting_Si2–H3_Å": 4.27, "bonded": "Si to 2 Ru; H to 1 Ru (×2)"}}, "at_the_top": {"bonds_to_the_slab_Å": {"Si2–Ru(s)": [2.37, 2.51], "H3–Ru(s)": [1.69], "H4–Ru(s)": [1.71]}, "own_bonds_Å": {"Cl1–Si2": 2.09, "Si2–H4": 1.75, "Si2–Cl5": 2.09}, "bader_charge_e": -0.13, "bader_charges_e": {"Cl1": -0.73, "Si2": 1.86, "H3": -0.14, "H4": -0.4, "Cl5": -0.73}, "work_function_eV": {"clean": 5.14, "with_it": 5.44}, "d_band_centre_of_the_bonded_atoms_when_clean_eV": -1.33, "largest_move_of_a_slab_atom_Å": 0.18, "wavenumbers_cm-1": "473i 43 65 68 132 134 210 255 263 471 501 505 959 1574 1650", "structure_Å": "Cl1 0.00 0.00 3.26; Si2 -1.30 0.97 1.96; H3 -3.17 -1.59 1.23; H4 -0.30 2.39 1.72; Cl5 -2.66 1.88 3.26; Ru(s) -2.05 -0.09 -0.02; Ru(s) -0.38 2.27 0.02; Ru(s) -3.74 -2.47 -0.10"}}, "doubts": ["Some of these results are doubtful; see the notes after them."], "notes_on_the_results": {"doubts": ["On PET-MAD the molecule broke as it landed in 55 of 112 tries, so it probably also has a faster way to split than this one."]}, "run_times": ["a search for a fragment's poses with the learned potential PET-MAD (69 atoms): 627 s on 16 vCPUs (AMD EPYC).", "a search for a step's saddles with the learned potential PET-MAD (69 atoms): 680 s on 16 vCPUs (AMD EPYC).", "rev-vdW-DF2 search for a saddle and its ends in our DFT code, with the learned potential PET-MAD choosing the steps (69 atoms): 802 s on 16 vCPUs (AMD EPYC).", "rev-vdW-DF2 relaxation of a slab in our DFT code (64 atoms): 22 s on 16 vCPUs (AMD EPYC).", "rev-vdW-DF2 single point on a slab in our DFT code, with a search for lower electronic states, 3 runs (64 to 69 atoms): 13 to 223 s each on 16 vCPUs (AMD EPYC).", "r²SCAN+rVV10 single point on a slab in our DFT code, with a search for lower electronic states, 2 runs (64 to 69 atoms): 57 to 127 s each on 16 vCPUs (AMD EPYC).", "optB88-vdW single point on a slab in our DFT code, with a search for lower electronic states, 2 runs (64 to 69 atoms): 25 to 38 s each on 16 vCPUs (AMD EPYC).", "RPBE single point on a slab in our DFT code, with a search for lower electronic states, 2 runs (64 to 69 atoms): 15 to 33 s each on 16 vCPUs (AMD EPYC).", "rev-vdW-DF2 force constants of an adsorbate by finite differences in our DFT code (69 atoms): 332 s on 16 vCPUs (AMD EPYC)."]}